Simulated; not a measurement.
{"formula": "Ag2CdI2Br2", "space_group": "Pmn2_1", "property": "relaxed structure and formation energy", "method": {"name": "r²SCAN+rVV10", "program": "dft"}, "notes": ["A learned potential took the relaxation's first steps, and DFT finished it. No distortion of lower symmetry was looked for, except any that an order of spins or orbitals brings, so the crystal may be unstable against one.", "The values with spin–orbit coupling rest on a further run, with no atom moved. All the others leave it out.", "The hull is built from a list of measured and predicted phases of these elements, in the same method. Most of those were relaxed by a learned potential and then loosely by DFT, which in a few left the potential's cell as it was.", "In our tests the cohesive energies of 22 transition metals missed by 0.4 eV per atom on average, and a compound carries its elements' errors in proportion.", "A label such as I1 counts that element's sites, in the structure's order.", "Our list of phases has no other structure of this formula, so none was compared.", "r²SCAN+rVV10 puts Cu's and Ag's filled d levels too high, so such a compound's gap is typically 1 to 2 eV too narrow, and can close.", "With spin–orbit coupling a gap in r²SCAN+rVV10 is usually too narrow, so it needn't be nearer the real one than the gap without."], "structure": {"cell": {"a": 8.938, "b": 7.37, "c": 7.172}, "sites": [["Ag", "4b", 0.2492, 0.1738, 0], ["Cd", "2a", 0, 0.6707, 0.024], ["I", "2a", 0, 0.3225, 0.1814], ["I", "2a", 0, 0.6392, 0.6358], ["Br", "4b", 0.2524, 0.8244, 0.1258]], "relaxed_in": "r²SCAN+rVV10", "before_relaxation": {"source": "a calculated one, made by putting other elements into a structure from the Materials Project or the Crystallography Open Database and relaxing it with the learned potential PET-OMat", "space_group": "Pmn2_1", "cell": {"a": 9.282, "b": 7.758, "c": 7.382}, "sites": [["Ag", "4b", 0.248, 0.1727, 0], ["Cd", "2a", 0, 0.6788, 0.0138], ["I", "2a", 0, 0.3347, 0.1468], ["I", "2a", 0, 0.6621, 0.6293], ["Br", "4b", 0.2386, 0.8359, 0.1278]]}}, "values": {"formation_energy_eV_per_atom": -0.526, "energy_above_hull_meV_per_atom": 77, "cohesive_energy_eV_per_atom": 2.46, "band_gap_eV": 2.04, "gap_is_direct": true, "least_direct_gap_eV": 2.04, "density_g_per_cm3": 5.21, "volume_Å3_per_atom": 33.74, "magnetic_order": "none", "formation_energy_with_spin_orbit_eV_per_atom": -0.516, "band_gap_with_spin_orbit_eV": 1.91, "least_direct_gap_with_spin_orbit_eV": 1.91, "dimensions_of_bonding": 3, "is_polar": true, "nearest_neighbours_Å": {"Cd–Br": 2.63, "Ag–Br": 2.68, "Cd–I": 2.79, "Ag–I": 2.8}, "neighbours": {"Ag": "2 Br at 2.68 and 2.73 Å and 2 I at 2.80 and 2.81 Å [AgBr₂I₂ tetrahedron, angles 103 to 117°]", "Cd": "2 Br at 2.63 Å and 2 I at 2.79 and 2.80 Å [CdBr₂I₂ tetrahedron, angles 106 to 118°]", "I1": "2 Ag at 2.80 Å and 1 Cd at 2.80 Å", "I2": "1 Cd at 2.79 Å and 2 Ag at 2.81 Å", "Br": "1 Cd at 2.63 Å and 2 Ag at 2.68 and 2.73 Å"}, "lowest_mixture_of_other_formulas": [{"formula": "AgI", "space_group": "P6_3mc", "share_of_atoms": 0.571, "formation_energy_eV_per_atom": -0.269, "structure_is_from": "the Materials Project"}, {"formula": "CdBr2", "space_group": "P6_3mc", "share_of_atoms": 0.429, "formation_energy_eV_per_atom": -1.048, "structure_is_from": "the Materials Project"}], "energy_above_that_mixture_meV_per_atom": 77}, "notes_on_the_results": {"notes": ["Through its 2 I and 2 Br, Ag shares corners with 4 Ag (Ag–Br/I–Ag 105 to 109°) and 4 Cd. Through its 2 I and 2 Br, Cd shares corners with 8 Ag.", "The formation energy is relative to fcc Ag, hcp Cd, solid I₂ and solid Br₂.", "No moments survive from a start with parallel spins.", "The band gap is direct, at Γ."], "on_the_method": {"known_error": "On compounds with a large volume per atom in our tests, it missed measured formation enthalpies by 0.06 eV per atom and volumes by 1.7% on average. Its competing phases and elements may have used any of our builds. Put on one zero, their energies agreed within 0.13 meV per atom in nine of ten, but about one magnetic run in fifty ended in another state."}}, "run_times": {"relaxation_and_ground_state": ["The learned potential PET-MAD, first guess at the structure, which DFT may not use (14 atoms): 12 s on 4 vCPUs (AMD EPYC).", "r²SCAN+rVV10 single point, 2 runs (14 atoms): 27 s (3×3×3 k-mesh) and 71 s (24 k-points, spin-polarised) on 4 vCPUs (Intel Xeon).", "r²SCAN+rVV10 single point (14 atoms, 96 k-points): 16 s on 16 vCPUs (Intel Xeon).", "r²SCAN+rVV10 relaxation (14 atoms, 24 k-points, 8 steps): 23 s on 16 vCPUs (Intel Xeon).", "r²SCAN+rVV10 single point with band energies (14 atoms, 24 k-points, bands at 54 k-points): 20 s on 16 vCPUs (Intel Xeon).", "r²SCAN+rVV10 single point with band energies (14 atoms, 24 k-points, bands at 15 k-points): 43 s on 4 vCPUs (Intel Xeon).", "r²SCAN+rVV10+SOC single point with band energies, 2 runs (14 atoms, 3×3×3 k-mesh): 25 s (with a search for the band edges over many further k-points) and 30 s (bands at 12 k-points) on 16 vCPUs (Intel Xeon).", "Together these used 41 vCPU-minutes."]}}